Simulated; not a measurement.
{"formula": "BiCuPdSe3", "space_group": "P2_12_12_1", "property": "point defect", "of": {"defect": "Cu vacancy"}, "method": {"name": "r²SCAN supercell at one k-point, searched from several starting structures in PBEsol, corrected for its size, and set against HSE06's band edges", "program": "VASP 6.6.1, with our DFT code for the band edges and the permittivity, and pydefect 0.10.1 for the correction"}, "notes": ["This method can miss carriers that trap themselves on low-spin Co in its oxides, so it may miss one on Pd here, and a shallow level may in truth be deep.", "The remaining notes are on the crystal's structure and ground state.", "r²SCAN puts Cu's and Ag's filled d levels too high, so such a compound's gap is typically 0.6 to 1.1 eV too narrow, and can close."], "caution": "Some of these results are doubtful; see the notes after them.", "values": {"host_band_gap_eV": 1.0, "stable_charges": [0, -1], "transition_levels": [{"charges": "0/-1", "above_valence_band_eV": 0.01, "below_conduction_band_eV": 0.99, "kind": "shallow acceptor"}], "formation_energy_with_fermi_level_at_valence_band_top_eV": {"0": 1.07, "-1": 1.08}, "formation_energy_with_fermi_level_in_mid_gap_eV": 0.58, "growth_for_these_energies": {"favours_the_defect": "most", "chemical_potentials_from_elements_at_0_K_eV": {"Cu": -0.26}, "in_equilibrium_with": ["solid Bi₂Se₃ from the Materials Project", "solid PdSe from the Materials Project", "solid PdSe₂ from the Materials Project"]}, "opposite_growth": {"chemical_potentials_from_elements_at_0_K_eV": {"Cu": 0.0}, "in_equilibrium_with": ["elemental Cu"], "adds_to_formation_energy_eV": 0.27}}, "structure": {"cell": {"a": 5.125, "b": 8.054, "c": 13.437}, "sites": [["Bi", "4a", 0.0879, 0.1216, 0.1326], ["Cu", "4a", 0.0301, 0.1147, 0.4393], ["Pd", "4a", 0.0068, 0.6342, 0.7503], ["Se", "4a", 0.2284, 0.1331, 0.9124], ["Se", "4a", 0.2331, 0.6331, 0.9142], ["Se", "4a", 0.2463, 0.3822, 0.7026]], "relaxed_in": "r²SCAN", "starting_structure": "a measured one from the Crystallography Open Database"}, "ground_state": {"method": "r²SCAN", "program": "our DFT code", "energy_above_hull_meV_per_atom": 0, "magnetic_order": "none"}, "notes_on_the_results": {"notes": ["Charges from +1 to −1 were calculated, in a supercell of 48 atoms whose images lie 9.5 Å apart. There, at one mean-value k-point, away from Γ, VASP relaxed six defect structures with PBEsol, and then, with r²SCAN, the best at each charge that the defect held. A relaxation stops, often at its first step in the second functional, once it is predicted to gain under 4 meV more in the first or 8 meV in the second, and that gain is counted. One that runs out of steps may have up to 50 meV left. The size correction (after Kumagai and Oba) uses a static permittivity of 29 to 35 by axis, from our DFT code's perturbation theory with r²SCAN. That functional gives this crystal a direct gap of only 0.53 eV, so the permittivity is a rough one, from a coarse k-mesh that avoids the points of high symmetry.", "Aligned by the mean electrostatic potential, HSE06's valence-band top lies 0.43 eV below r²SCAN's, and its conduction-band bottom 0.09 eV above r²SCAN's, whose gap is 0.48 eV with the supercell's settings. These values leave out spin–orbit coupling, which narrows the ground state's gap by 0.09 eV. Unless it is said below, a deep level stays put while those edges move, so its depth changes by that edge's shift.", "The level (0/−1) is shallow: no deeper state of its hole was found by a search that began in PBEsol, and a hydrogen-like model with a calculated band mass of 0.86 free-electron masses binds it by roughly 0.012 eV.", "At a charge of −1, its 4 nearest Se (at first 2.39 Å away) move about 0.05 Å inwards.", "The remaining notes are on the crystal's structure and ground state.", "The ground state's band edges weren't searched for again with spin–orbit coupling, so its gap with that may be too wide."], "on_the_method": {"known_error": "This sort of defect wasn't checked systematically, but donors' levels deeper than 0.1 eV were 0.4 eV from measured ones on average, and anion vacancies' 0.6 eV; formation energies were 0.5 eV off for Schottky and Frenkel pairs, nearly all in halides, and a like calculation of neutral oxygen vacancies was 0.8 eV off."}}, "run_times": {"this_property": ["Our DFT code, HSE06 single point with band energies (24 atoms, 30 k-points, bands at 9 k-points): 12 min on 32 vCPUs (AMD EPYC).", "Our DFT code, r²SCAN single point with band energies (24 atoms, 54 k-points, bands at 4 k-points): 23 s on 16 vCPUs (AMD EPYC).", "Our DFT code, r²SCAN DFPT permittivity and Born charges with their ground state (24 atoms, 30 k-points): 36 min on 16 vCPUs (AMD EPYC).", "Our DFT code, r²SCAN DFPT Γ-point phonons with their ground state (24 atoms, 30 k-points): 6.2 h on 16 vCPUs (AMD EPYC).", "pydefect, finite-size charge corrections, 5 runs: 2 s each on 4 vCPUs (AMD EPYC), summing to 10 s.", "Its runs, timed or not, include those on the perfect crystal, and any on an element, but not those behind its hull of competing phases."]}}